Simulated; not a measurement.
{"material": "amorphous B₆₃H₃₀N₇ at 1.746 g/cm³", "family": "covalent amorphous films", "design": {"base": "B", "second": "H", "second_percent": 30, "third": "N", "third_percent": 7, "fourth": null, "fourth_percent": 0, "packing": 79}, "nominal_atomic_percent": {"B": 63.0, "H": 30.0, "N": 7.0}, "method": "One cell of this glass, which learned potentials quenched from the melt and DFT then relaxed. One cell's values scatter about the glass's. Springs hindered gas molecules from forming while it was hot, and where there is Si they also hinder any O from bonding to C or H. The density is an input. So fast a quench leaves far more dangling bonds than a real film has, and the composition may really crystallise or unmix. VASP then calculated the cells in r²SCAN+rVV10 at one k-point, without spin. A cell counts as relaxed if no force is over 0.15 eV/Å. A learned potential proposes how the ions follow a strain or a field, and directions in which it slides are pinned. That can leave one cell's modulus a fifth too high. The moduli are Voigt's averages, an upper bound. Neighbours are counted within 0.4 Å of the sum of their covalent radii but not across four-membered rings, and their means are over the atoms other than hydrogen. The mean bond length averages each kind of bond's median, and leaves out bonds to hydrogen. The formation energy is from the elements' crystals and molecules, whose runs had their own cutoff and k-meshes, with no correction. The electrons' responses are plain r²SCAN's. The spectrum is of independent electrons on a finer mesh, with the empty bands raised by HSE06's shift. The index is at 633 nm, from ε∞ in a finite field, with that spectrum's dispersion. A defect's absorption can pull a cell's index below √ε∞.", "check_against_measurements": {"summary": "Against measurements on deposited films, at their measured densities, this method's mean error, and its root-mean-square error in a change, were: Young's modulus 15% high and 31% (9 cases, and 4 with no value); index 31% high and 76% (10 cases, and 7 with no value); dielectric constant κ 4% low and 23% (13 cases, and 1 with no value). Over amorphous materials of all sorts, they were 1% high and 2% for 50 bond lengths, and 1% high and 13% for 53 coordination numbers. The index did no better than predicting no change. No formation energy or thermal conductivity was compared.", "properties": {"Young's modulus": {"bar": "missed, with an error in a change of 31%, against a bar of 22% and 143% for predicting no change", "least_change_taken_as_resolved": "37%"}, "dielectric constant κ": {"bar": "missed, with an error in a change of 23%, against a bar of 15% and 40% for predicting no change", "least_change_taken_as_resolved": "27%"}, "mean bond length": {"bar": "missed, with an error in a change of 2.7% among films, against a bar of 2% and 22% for predicting no change", "least_change_taken_as_resolved": "4%"}, "mean coordination number": {"bar": "missed, with an error in a change of 13% (15% among films), against a bar of 10% and 69% for predicting no change", "least_change_taken_as_resolved": "17%"}}, "failed": {"refractive index": "an error in a change of 76%, against a bar of 3.5% and 18% for predicting no change"}}, "atoms_in_the_cell": {"B": 81, "H": 38, "N": 9}, "density_g_per_cm3": 1.746, "mean_coordination": 5.456, "mean_bond_length_angstrom": 1.744, "formation_energy_ev_per_atom": -0.056, "pressure_gpa": 1.561, "failures": ["It gave no elastic constants. They came out unstable, which this method's noise can cause."], "structure_from_the_learned_potential": {"cubic_cell_side_angstrom": 9.963, "positions_angstrom": {"B": [[2.1, 8.814, 2.103], [6.37, 1.676, 1.866], [0.381, 9.033, 2.53], [5.716, 0.969, 0.367], [8.704, 4.379, 8.102], [8.525, 5.083, 6.52], [7.947, 3.434, 6.809], [5.534, 8.097, 0.2], [3.083, 2.887, 8.732], [3.839, 7.449, 4.166], [9.374, 0.196, 1.406], [0.087, 4.997, 5.673], [3.25, 4.154, 9.871], [0.334, 3.746, 8.351], [8.377, 6.526, 3.224], [3.742, 3.145, 7.162], [7.851, 9.821, 3.893], [4.073, 6.423, 2.649], [5.019, 9.948, 2.739], [0.632, 2.386, 7.097], [2.917, 4.449, 6.28], [9.044, 2.628, 7.91], [3.022, 8.23, 8.65], [9.491, 9.144, 4.231], [8.861, 3.805, 5.366], [8.965, 4.94, 3.711], [0.511, 3.208, 5.53], [3.126, 8.968, 3.475], [3.902, 1.277, 0.437], [2.29, 5.54, 9.352], [7.935, 9.387, 0.864], [8.03, 8.062, 4.268], [9.01, 5.205, 2.029], [5.501, 2.648, 0.61], [4.828, 1.054, 5.678], [1.76, 3.982, 9.053], [3.94, 2.954, 1.33], [0.574, 5.97, 1.579], [3.545, 0.698, 7.909], [2.882, 7.231, 1.379], [3.63, 1.043, 3.31], [9.54, 7.214, 2.096], [3.479, 6.038, 6.704], [9.447, 8.514, 0.988], [4.002, 5.653, 9.516], [3.111, 6.568, 8.286], [5.523, 7.215, 3.964], [2.575, 7.352, 3.036], [3.846, 2.7, 3.019], [2.95, 0.19, 4.621], [5.422, 3.103, 2.321], [0.552, 4.894, 2.89], [2.022, 3.451, 7.405], [4.879, 8.858, 4.159], [6.811, 7.244, 2.826], [6.154, 6.778, 1.252], [1.48, 6.62, 0.294], [6.429, 8.788, 3.373], [2.879, 1.696, 1.892], [3.435, 0.019, 1.848], [9.724, 6.943, 0.349], [9.706, 7.552, 3.73], [0.217, 5.959, 4.358], [4.689, 4.082, 8.68], [9.142, 2.283, 6.16], [1.816, 5.212, 7.602], [4.589, 4.616, 6.779], [5.293, 1.687, 3.377], [9.348, 0.506, 3.131], [3.753, 8.73, 6.359], [4.877, 9.612, 0.976], [3.858, 8.274, 0.286], [1.099, 6.594, 3.092], [2.165, 8.337, 0.345], [6.144, 7.998, 8.528], [4.75, 5.891, 7.969], [4.493, 6.705, 0.819], [0.013, 5.455, 7.407], [7.852, 0.541, 2.205], [0.7, 8.191, 9.574], [6.704, 8.454, 1.56]], "H": [[6.806, 3.157, 6.847], [2.625, 4.382, 5.144], [8.09, 4.745, 9.045], [7.08, 8.817, 6.819], [8.637, 1.845, 8.711], [9.801, 1.532, 3.507], [0.037, 9.375, 5.282], [9.867, 6.56, 7.814], [9.954, 0.975, 0.717], [1.245, 3.941, 2.935], [1.073, 1.306, 7.364], [7.761, 5.928, 6.215], [7.489, 0.52, 4.79], [6.639, 3.226, 8.876], [4.007, 5.263, 2.839], [6.759, 5.909, 0.717], [3.231, 4.054, 1.203], [5.918, 4.112, 2.693], [5.868, 6.575, 4.906], [5.49, 4.555, 6.012], [1.714, 1.867, 1.755], [7.703, 7.721, 5.351], [3.066, 1.558, 6.134], [6.439, 6.613, 7.016], [1.213, 2.847, 4.658], [3.368, 3.436, 3.799], [8.316, 4.651, 1.249], [7.229, 9.81, 8.15], [8.838, 6.442, 9.715], [2.06, 0.468, 5.358], [6.152, 0.866, 9.243], [7.625, 1.921, 2.068], [2.356, 7.37, 5.661], [8.803, 1.229, 5.783], [0.412, 8.466, 8.451], [7.743, 9.756, 9.736], [5.902, 2.722, 5.149], [8.244, 3.921, 4.119]], "N": [[3.397, 9.231, 7.655], [5.779, 3.415, 9.368], [3.922, 1.65, 6.734], [3.314, 1.452, 9.07], [6.787, 8.997, 7.767], [5.644, 1.797, 4.836], [3.385, 7.318, 5.728], [4.422, 9.619, 5.411], [5.885, 6.769, 7.846]]}}, "structure_relaxed_by_dft": {"cubic_cell_side_angstrom": 9.963, "positions_angstrom": {"B": [[2.144, 8.815, 2.072], [6.079, 1.385, 1.838], [0.425, 9.074, 2.491], [5.574, 0.951, 0.15], [8.555, 4.403, 8.117], [8.521, 5.065, 6.501], [7.955, 3.427, 6.761], [5.536, 8.125, 0.271], [3.014, 2.942, 8.59], [3.951, 7.485, 4.11], [9.308, 0.237, 1.463], [0.24, 5.099, 5.917], [3.127, 4.209, 9.728], [0.09, 3.76, 8.563], [8.401, 6.508, 3.262], [3.705, 3.213, 7.043], [7.926, 9.695, 4.048], [4.954, 6.382, 2.887], [4.936, 0.096, 2.726], [0.56, 2.276, 7.326], [2.913, 4.537, 6.145], [8.914, 2.627, 7.987], [3.096, 8.318, 8.611], [9.631, 9.097, 4.258], [9.095, 3.797, 5.461], [9.059, 4.826, 3.672], [0.695, 3.063, 5.8], [3.23, 8.992, 3.395], [3.833, 1.373, 0.328], [2.192, 5.614, 9.216], [7.925, 9.346, 0.917], [8.216, 7.994, 4.42], [9.029, 5.011, 2.054], [5.347, 2.562, 0.416], [4.855, 1.129, 5.62], [1.644, 4.067, 8.833], [3.843, 2.986, 1.243], [0.559, 5.984, 1.572], [3.538, 0.776, 7.827], [2.7, 7.253, 1.271], [3.504, 1.096, 3.303], [9.679, 7.296, 2.146], [3.466, 6.128, 6.655], [9.472, 8.578, 0.993], [3.918, 5.707, 9.484], [3.133, 6.648, 8.243], [5.65, 7.402, 4.191], [2.686, 7.303, 2.959], [3.755, 2.773, 2.92], [2.945, 0.162, 4.592], [5.346, 3.025, 2.177], [0.63, 4.847, 2.856], [1.967, 3.501, 7.213], [4.961, 8.967, 4.123], [6.765, 7.126, 2.9], [5.979, 6.685, 1.365], [1.379, 6.654, 0.196], [6.557, 8.776, 3.414], [2.791, 1.716, 1.809], [3.418, 0.086, 1.813], [9.66, 6.988, 0.387], [9.737, 7.454, 3.793], [0.298, 5.779, 4.395], [4.612, 4.125, 8.59], [9.16, 2.238, 6.26], [1.779, 5.285, 7.426], [4.578, 4.69, 6.728], [5.158, 1.746, 3.362], [9.347, 0.465, 3.202], [3.797, 8.802, 6.294], [4.942, 9.669, 0.978], [3.778, 8.286, 0.337], [1.184, 6.547, 3.156], [2.074, 8.367, 0.247], [6.191, 7.984, 8.609], [4.733, 5.934, 7.951], [4.327, 6.703, 0.899], [9.841, 5.526, 7.53], [7.79, 0.327, 2.344], [0.603, 8.228, 9.521], [6.756, 8.296, 1.592]], "H": [[6.811, 3.179, 6.634], [2.695, 4.517, 4.988], [7.856, 4.824, 8.976], [7.294, 8.643, 6.928], [8.458, 1.838, 8.759], [9.762, 1.503, 3.602], [0.222, 9.377, 5.275], [9.768, 6.597, 8.002], [9.73, 1.104, 0.767], [1.314, 3.882, 2.818], [1.066, 1.268, 7.697], [7.726, 5.831, 6.078], [7.53, 0.38, 4.948], [6.474, 3.133, 8.707], [4.777, 5.251, 3.158], [6.505, 5.783, 0.792], [3.116, 4.065, 1.082], [6.056, 3.934, 2.443], [5.912, 6.943, 5.249], [5.47, 4.636, 5.943], [1.631, 1.89, 1.635], [7.886, 7.659, 5.499], [3.075, 1.591, 6.024], [6.528, 6.581, 7.117], [1.344, 2.708, 4.874], [3.312, 3.576, 3.656], [8.386, 4.511, 1.198], [7.482, 9.684, 8.223], [8.707, 6.516, 9.841], [2.089, 0.339, 5.404], [6.072, 0.841, 9.047], [7.321, 1.569, 2.257], [2.393, 7.488, 5.55], [8.817, 1.202, 5.837], [0.244, 8.476, 8.412], [7.597, 9.855, 9.876], [5.829, 2.846, 5.038], [8.568, 3.727, 4.179]], "N": [[3.44, 9.305, 7.603], [5.713, 3.462, 9.283], [3.917, 1.72, 6.643], [3.208, 1.517, 8.965], [6.98, 8.894, 7.856], [5.656, 1.889, 4.755], [3.415, 7.414, 5.668], [4.518, 9.692, 5.393], [5.9, 6.776, 7.888]]}}, "run_times": ["melt and quenches on learned NEPs in LAMMPS, and an anneal on PET-MAD-S 1.6, 6 runs (126 to 130 atoms): 8,192 to 8,507 s each on 4 vCPUs (AMD EPYC).", "r²SCAN+rVV10 relaxation in VASP, 6 runs (126 to 130 atoms): 447 to 1,409 s each on 16 vCPUs (AMD EPYC, Intel Xeon).", "r²SCAN response to a field in VASP, 4 runs (126 to 130 atoms): 470 to 2,023 s each on 16 vCPUs (AMD EPYC, Intel Xeon).", "r²SCAN response to a field in VASP (again, by damped steps, as the Born charges had missed their sum rule) (126 atoms): 1,553 s on 16 vCPUs (Intel Xeon).", "r²SCAN+rVV10 force constants in VASP, 4 runs (126 to 130 atoms): 646 to 1,142 s each on 16 vCPUs (AMD EPYC).", "r²SCAN+rVV10 elastic constants in VASP, 5 runs (126 to 130 atoms): 788 to 1,677 s each on 16 vCPUs (AMD EPYC, Intel Xeon).", "HSE06 levels in VASP, 4 runs (126 to 130 atoms): 81 to 158 s each on 16 vCPUs (AMD EPYC).", "r²SCAN optical spectrum in VASP, 4 runs (126 to 130 atoms): 229 to 613 s each on 16 vCPUs (AMD EPYC, Intel Xeon).", "r²SCAN+rVV10 elastic constants in VASP, with no result: 1,507 s on 16 vCPUs (AMD EPYC)."]}